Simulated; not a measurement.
{"formula": "Ba2TiSe2S2", "space_group": "I4/mmm", "property": "Seebeck coefficient against doping and temperature", "of": {"carriers": "electrons"}, "method": {"name": "Boltzmann equation at a constant relaxation time, on HSE06's bands with spin–orbit coupling", "program": "The DFT code and BoltzTraP2 26.3.1", "known_error": "In our tests on five undoped semimetals at 300 K, it had the wrong sign in two, and missed the measured coefficients by 8 to 79 μV/K, while it gave another, Fe₂VAl, a false gap of about 1 eV. In later tests with the DFT code on ScAs and WSi₂, whose bands overlap by over 1 eV, it had the right signs, and missed their small coefficients by up to 7 μV/K. In our tests on 16 doped crystals with gaps under 1 eV in r²SCAN, it missed 66 measured coefficients by 20 μV/K in the median, and nine in ten by under 70. Our tests had bands that were fitted to HSE06's levels at fewer k-points. Our checks add no k-points between the lines that a note describes, so a value can occasionally be off by several times what they show, above all where many bands cross near an edge, as in a supercell."}, "notes": ["The undoped values hang on the gap, and the coefficient above all on the assumption that electrons and holes have the same relaxation time. At 300 K they hold only for a perfect crystal, since a real one's defects can outnumber so few carriers.", "Each mass is that of one parabolic band with as many electrons and the same conductivity or Seebeck coefficient. Those are of the electrons alone, and count the undoped crystal's own among them.", "While one sign of carrier conducts, the coefficient depends on how the relaxation time changes with energy, and not on its length. The second set of values has scattering in proportion to the density of states, which in doped crystals missed measurements by more, nearly always falling short, and sometimes had the wrong sign.", "The highest power factor is sought among the dopings of 10¹⁷ to 10²¹ per cm³ that give the coefficient the carriers' own sign, and leave the Fermi level within 0.5 eV of the gap.", "Doping only moves the Fermi level in the static crystal's bands, which is crude at 10²¹ per cm³. Phonon drag and polarons are left out, and whether the crystal can be so doped or so heated isn't calculated."], "caution": "Some of these results are doubtful; see the notes after them.", "structure": {"cell": {"a": 4.782, "c": 16.252}, "sites": [["Ba", "4e", 0, 0, 0.3616], ["Ti", "2a", 0, 0, 0], ["Se", "4e", 0, 0, 0.1615], ["S", "4c", 0, 0.5, 0]], "relaxed_in": "r²SCAN+rVV10", "starting_structure": "a guess, made by putting other elements into another crystal's structure, and relaxing or resizing it with learned potentials"}, "values": {"net_doping_per_cm3": [1e+18, 1e+19, 1e+20, 1e+21], "seebeck_coefficient_microvolt_per_K": {"300 K": [-440, -243, -64, null], "600 K": [-263, -294, -113, null], "900 K": [-149, -213, -145, null]}, "seebeck_coefficient_with_scattering_by_density_of_states_microvolt_per_K": {"300 K": [-433, -235, -55, null], "600 K": [-318, -285, -99, null], "900 K": [-245, -252, -128, null]}, "seebeck_coefficient_by_axis_microvolt_per_K": {"a": {"300 K": [-441, -243, -64, null], "600 K": [-372, -300, -113, null], "900 K": [-243, -261, -146, null]}, "c": {"300 K": [797, -144, -31, null], "600 K": [543, 685, 628, null], "900 K": [437, 477, 646, null]}}, "conductivity_over_relaxation_time_1e18_per_ohm_m_s": {"300 K": [0.1, 1.0, 9.1, null], "600 K": [0.23, 0.96, 8.6, null], "900 K": [1.1, 1.5, 8.1, null]}, "conductivity_over_relaxation_time_by_axis_1e18_per_ohm_m_s": {"a": {"300 K": [0.15, 1.5, 14, null], "600 K": [0.31, 1.4, 13, null], "900 K": [1.5, 2.1, 12, null]}, "c": {"300 K": [3.4e-05, 7.3e-05, 0.00035, null], "600 K": [0.084, 0.016, 0.0009, null], "900 K": [0.47, 0.29, 0.027, null]}}, "undoped_seebeck_coefficient_microvolt_per_K": {"300 K": -274, "600 K": -174, "900 K": -137}, "undoped_seebeck_coefficient_with_scattering_by_density_of_states_microvolt_per_K": {"300 K": -264, "600 K": -266, "900 K": -242}, "undoped_seebeck_coefficient_by_axis_microvolt_per_K": {"a": {"300 K": -607, "600 K": -345, "900 K": -238}, "c": {"300 K": 801, "600 K": 515, "900 K": 432}}, "undoped_conductivity_over_relaxation_time_1e18_per_ohm_m_s": {"300 K": 0.0024, "600 K": 0.2, "900 K": 1.1}, "undoped_conductivity_over_relaxation_time_by_axis_1e18_per_ohm_m_s": {"a": {"300 K": 0.0027, "600 K": 0.24, "900 K": 1.4}, "c": {"300 K": 0.0017, "600 K": 0.12, "900 K": 0.49}}, "undoped_carriers_of_each_sign_per_cm3": {"300 K": 1.6e+16, "600 K": 1.5e+18, "900 K": 9.4e+18}, "fermi_level_above_the_conduction_band_bottom_eV": {"300 K": [-0.08, -0.02, 0.1, null], "600 K": [-0.16, -0.07, 0.09, null], "900 K": [-0.15, -0.12, 0.07, null]}, "conductivity_mass_in_electron_masses": {"300 K": [0.28, 0.28, 0.31, null], "600 K": [0.3, 0.3, 0.33, null], "900 K": [0.33, 0.33, 0.35, null]}, "seebeck_mass_in_electron_masses": {"300 K": [0.66, 0.64, 0.47, null], "600 K": [0.53, 0.53, 0.45, null], "900 K": [0.47, 0.47, 0.43, null]}, "highest_power_factor_over_relaxation_time_1e10_W_per_m_K2_s": {"300 K": 6.8, "600 K": 13, "900 K": 17}, "doping_at_that_power_factor_per_cm3": {"300 K": 2e+19, "600 K": 5e+19, "900 K": 8e+19}, "seebeck_coefficient_at_that_power_factor_microvolt_per_K": {"300 K": -172, "600 K": -170, "900 K": -160}, "gap_of_these_bands_eV": 0.36}, "ground_state": {"method": "r²SCAN+rVV10", "program": "dft", "energy_above_hull_meV_per_atom": 0, "magnetic_order": "none"}, "notes_on_the_results": {"notes": ["HSE06's levels were calculated at every k-point. A rough fit to them, from r²SCAN's bands, served only to choose the first of those k-points.", "The bands have a gap of 0.36 eV, against next to no gap or overlap in r²SCAN with spin–orbit coupling.", "Within 0.3 eV of their bottom, the conduction bands have minima at Γ (one valley).", "The sums count the calculated bands' states within 1.2 eV of the band edges, with BoltzTraP2's limit on the Fermi function's argument (fd._FD_XMAX) set to 60. For the second set, our script finds the mean squared velocity at each energy in bins of 0.005 meV, on up to eight randomly shifted k-meshes.", "BoltzTraP2 interpolated the bands from 330 k-points that symmetry leaves distinct, and misses further points near the edges by about 1 meV. The crystal's lattice planes lie up to 8.1 Å apart, so each k-point near a band edge was put on a line of 12 across the zone, at right angles to those planes. As a check, the sums were repeated with lines of half as many, and with a Fourier series that is smoother from one line to the next, each time with other random shifts. That changes the given tables of Seebeck coefficients and conductivities by 5% or less, with a coefficient's size taken as at least 86 μV/K and at most 500.", "The undoped crystal's own electrons and holes change the coefficient by 10 μV/K or more up to 10¹⁸ per cm³ at 600 K and up to 10¹⁹ at 900 K, and the second set's often at heavier doping and lower temperature too. Those values hang on the gap, and on giving electrons and holes the same relaxation time.", "A null Seebeck coefficient at one doping is where the Fermi level would lie over 0.5 eV beyond the gap, which wasn't calculated.", "The values without an axis are for grains of all orientations side by side. It can conduct under 5% as well along c as it does at best, so the coefficient there is of little use, and a few carriers of the other sign can set it.", "The remaining notes are on the crystal's structure and ground state.", "In r²SCAN+rVV10, a gap as narrow as this crystal's is often half the real one, or less."]}, "run_times": {"this_property": ["r²SCAN single point, 2 runs (7 atoms): 7 s (75 k-points) and 15 s (512 k-points) on 4 vCPUs (AMD EPYC).", "r²SCAN single point with band energies, 2 runs (7 atoms, 243 k-points): 12 s (bands at 13 k-points) and 24 s (bands at 127 k-points) on 4 vCPUs (AMD EPYC).", "r²SCAN+SOC single point with band energies, 6 runs (7 atoms, 288 k-points): from 10 s (bands at 4 k-points) to 38 s (bands at 30 k-points) on 16 vCPUs, summing to 2.1 min.", "Gaussian-process model of a hybrid's correction to the bands, 4 runs: 1 to 2 s each on 4 vCPUs (AMD EPYC), summing to 5 s.", "HSE06+SOC single point with band energies, 3 runs (7 atoms, 32 k-points, light settings): from 88 s (bands at 16 k-points) to 2.3 min (bands at 21 k-points) on 16 vCPUs (Intel Xeon), summing to 5.8 min.", "HSE06+SOC single point with band energies, 2 runs (7 atoms, 32 k-points, light settings): 9.9 min (bands at 168 k-points) and 10 min (bands at 194 k-points) on 16 vCPUs (Intel Xeon).", "BoltzTraP2, band interpolation and Boltzmann transport, 3 runs (7 atoms, 7 bands): from 17 s (330 irreducible k-points) to 19 s (233 irreducible k-points) on 4 vCPUs (AMD EPYC), summing to 54 s.", "BoltzTraP2, band interpolation and search for valleys (7 atoms, 7 bands, 162 irreducible k-points): 6 s on 4 vCPUs (AMD EPYC).", "Together these used 7.5 vCPU-hours."]}}